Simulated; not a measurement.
{"formula": "In2PoS4", "space_group": "I4/m", "property": "spin–orbit splittings at the band edges", "method": {"name": "r²SCAN with spin–orbit coupling", "program": "dft", "known_error": "In our tests on 11 semiconductors with no atom heavier than tellurium, r²SCAN's split-off energies were typically 5% under the measured ones (in Carrier and Wei, arXiv:cond-mat/0403409), while its gaps are usually too narrow, and its spin splittings have had only one test against measurement (Sakano et al., arXiv:1205.3005)."}, "notes": ["The bands, and so the gap, were made self-consistent with spin–orbit coupling, with no atom moved.", "The crystal has an inversion, which with time reversal keeps every level twofold, so no band's spins are split.", "Coordinates of k are in the reciprocal axes of the conventional cell.", "The remaining notes are on the crystal's structure and ground state.", "Nearly all the compounds of Po from which the hull is built are copies of like elements' compounds, so a missing competing phase is likelier than usual."], "caution": "The crystal's structure or ground state is in some doubt; see the notes after the results.", "values": {"r²SCAN_gap_without_the_coupling_eV": 1.72, "r²SCAN_gap_with_the_coupling_eV": 2.02, "valence_top_at": "near k = (0.46, 0.53, 0.01)", "conduction_bottom_at": "near k = (0.23, 0.15, 0)", "valence_spin_splitting_meV": 0, "valence_spin_splitting_coefficient_α_eV_Å": 0, "conduction_spin_splitting_meV": 0, "conduction_spin_splitting_coefficient_α_eV_Å": 0}, "structure": {"cell": {"a": 7.396, "c": 6.743}, "sites": [["In", "4d", 0, 0.5, 0.25], ["Po", "2a", 0, 0, 0], ["S", "8h", 0.1798, 0.3283, 0]], "relaxed_in": "r²SCAN+rVV10", "starting_structure": "a guess, made by putting other elements into another crystal's structure, with its cell estimated from like compounds, by learned potentials and a fit to DFT's volumes"}, "ground_state": {"method": "r²SCAN+rVV10", "program": "dft", "energy_above_hull_meV_per_atom": 14, "magnetic_order": "none"}, "notes_on_the_results": {"notes": ["Without the coupling, neither edge is a threefold level that lies clear of the other bands, so no split-off energy is given.", "The remaining notes are on the crystal's structure and ground state.", "Spin–orbit coupling narrows the gap in r²SCAN+rVV10 little, if at all. In our tests on such compounds of Pb, Bi or Po, that gap was typically 20 to 30% narrower than HSE06's, which may itself be too wide."]}, "run_times": {"this_property": ["r²SCAN single point, 2 runs (7 atoms): 3 s (45 k-points) and 11 s (6×6×6 k-mesh) on 4 vCPUs.", "r²SCAN single point with band energies, 3 runs (7 atoms, 45 k-points): from 9 s (bands at 41 k-points) to 10 s (bands at 45 k-points) on 4 vCPUs (Intel Xeon), summing to 29 s.", "r²SCAN+SOC single point with band energies (7 atoms, 45 k-points, with a search for the band edges over many further k-points): 2.3 min on 16 vCPUs (Intel Xeon).", "Together these used 39 vCPU-minutes."]}}